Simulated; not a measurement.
{"formula": "Cs2NpO4", "space_group": "I4/mmm", "property": "orbital make-up of the electronic states", "method": {"name": "r²SCAN+U (U = 1 eV on Np), with Löwdin's projections of the states", "program": "dft", "known_error": "We haven't tested it with a U on an f shell, and without a U another choice of orbitals often changes a share by 10 to 60% of itself, and typically moves a centre by 0.1 eV, or by 0.3 for an early metal's d and 0.7 for a metal's p."}, "notes": ["The DFT code projects the states on free atoms' orbitals, made orthogonal by Löwdin's method, and our own script averages over energy, so counts and shares are approximate.", "A shell's centre is the mean energy of the middle 80% of its filled states, over all its element's atoms, and its marks are the means around their 10% and 90% points. Its count includes its share of the bonds, so a formally empty shell has one too.", "What a shell has below the lowest energy that is counted, as in the 2s bands of N, O and F, is left out, so its count can be short.", "Energies are from the valence-band top, and states are counted down to −12 eV, or −17 for Cs 5p. A shell may have gaps between its marks, so its centre is a mean and needn't be a level. Weight in a distant band can pull a mark far out, and the centre too.", "The U lowers the filled states of the shell that it acts on and raises the empty ones, so these figures depend on its size.", "In reality the 5f states of Np are much changed by spin–orbit coupling and by correlation, which are left out, so their figures are only a rough guide.", "The shares of the highest filled and the lowest empty state are means over any states that are degenerate with them. Those within 0.3 eV can differ, since a flatter band nearby can outweigh that state.", "The rest of the states lies in shells that aren't named, such as most elements' outer s, or in no orbital, as between the atoms. Most metals' empty p shells aren't projected on, so their neighbours' counts and shares take in part of that weight.", "The empty d shell of Cs isn't projected on, so the other atoms' shares take in part of that weight.", "The d shell of Np is wide enough to take in part of the neighbours' states, so its weight in the filled states can be too high.", "These states are calculated without spin–orbit coupling, which would split Cs 5p.", "The remaining notes are on the crystal's structure and ground state.", "The ground state's moments on neptunium are the spins alone, without the orbital moments that spin–orbit coupling brings. The real moments on neptunium, and their order, may be quite different, or they may vanish.", "With spin–orbit coupling a gap in r²SCAN+U is usually too narrow, so it needn't be nearer the real one than the gap without.", "r²SCAN+U can choose the wrong magnetic order, or give one to a crystal that really has none."], "caution": "The crystal's structure or ground state is in some doubt; see the notes after the results.", "structure": {"cell": {"a": 4.383, "c": 14.913}, "sites": [["Cs", "4e", 0, 0, 0.3457], ["Np", "2a", 0, 0, 0], ["O", "4c", 0, 0.5, 0], ["O", "4e", 0, 0, 0.1271]], "relaxed_in": "r²SCAN+U (U = 1 eV on Np)", "starting_structure": "a calculated one from the Materials Project"}, "values": {"filled_shells": {"Cs 5p": {"electrons_per_atom": 5.9, "centre_eV": -7.29, "lower_mark_eV": -7.7, "upper_mark_eV": -6.3}, "Np 6d": {"electrons_per_atom": 1.7, "centre_eV": -3.13, "lower_mark_eV": -6.0, "upper_mark_eV": -2.1}, "Np 5f": {"electrons_per_atom": 3.6, "centre_eV": -1.47, "lower_mark_eV": -2.7, "upper_mark_eV": -0.3}, "O 2p": {"electrons_per_atom": 4.7, "centre_eV": -2.06, "lower_mark_eV": -3.5, "upper_mark_eV": -0.6}}, "shares_within_0.3_eV_of_the_valence_band_top_percent": {"O 2p": 80, "Np 5f": 10, "the rest": 10}, "shares_within_0.3_eV_of_the_conduction_band_bottom_percent": {"Np 5f": 91, "O 2p": 6, "Np 6d": 1, "the rest": 3}, "shares_of_the_highest_filled_state_percent": {"O 2p": 77, "Np 5f": 12, "the rest": 11}, "shares_of_the_lowest_empty_state_percent": {"Np 5f": 94, "O 2p": 3, "the rest": 4}}, "ground_state": {"method": "r²SCAN+U", "program": "dft", "energy_above_hull_meV_per_atom": 0, "magnetic_order": "antiferromagnetic"}, "notes_on_the_results": {"notes": ["The highest energy at which Cs 5p holds most of the states is −6.88 eV, and the next band begins 2.85 eV above that.", "The remaining notes are on the crystal's structure and ground state.", "The electrons with a U may settle in several states, and this is the lowest that a search found in this cell."]}, "run_times": {"this_property": ["r²SCAN+U single point with density of states (14 atoms, 100 k-points, 900-point k-mesh for the density of states, spin-polarised): 22 s on 16 vCPUs (AMD EPYC)."]}}